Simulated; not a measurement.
{"formula": "Rb2LiTiCl6", "space_group": "C2/m", "property": "altermagnetism and spin splitting", "method": {"name": "r²SCAN+U+rVV10 (U = 1.4 eV on Ti)", "program": "dft", "known_error": "Its classing of a given order agreed with a second analysis for all 137 antiferromagnets in our tests, so it is as sure as the calculated order and structure."}, "notes": ["These values belong to the calculated collinear order, which may well not be the real one, and another order would have others.", "In the calculated order, spins are opposed in all of the Ti–Ti pairs at 5.95 Å and in none at 6.96 Å. The real crystal's pattern can be another.", "The remaining notes are on the crystal's structure and ground state.", "In our tests on five chlorides and bromides, the gap in r²SCAN with a U was up to 1.5 eV too narrow.", "r²SCAN+U+rVV10 can choose the wrong magnetic order, or give one to a crystal that really has none.", "A U can give moments to a compound with one d electron that really has none, as it does the metal SrVO₃, and VO₂, whose ions really pair.", "With a U, an order of the d orbitals can distort a crystal far more than it really does."], "caution": "The crystal's structure or ground state is in some doubt; see the notes after the results.", "structure": {"cell": {"a": 12.109, "b": 6.962, "c": 5.945, "beta": 90.57}, "sites": [["Rb", "4i", 0.3318, 0, 0.7489], ["Li", "2a", 0, 0, 0], ["Ti", "2c", 0, 0, 0.5], ["Cl", "4i", 0.1629, 0, 0.2601], ["Cl", "8j", 0.0809, 0.2453, 0.7387]], "relaxed_in": "r²SCAN+U+rVV10 (U = 1.4 eV on Ti)", "starting_structure": "a calculated one, made by putting other elements into a structure from the Materials Project or the Crystallography Open Database and relaxing it with the learned potential PET-OMat"}, "values": {"is_altermagnet": false, "largest_spin_moment_within_a_sphere_μB": 0.82}, "ground_state": {"method": "r²SCAN+U+rVV10", "program": "dft", "energy_above_hull_meV_per_atom": 0, "magnetic_order": "antiferromagnetic", "kind_of_order_is_decided_in_this_method": false}, "notes_on_the_results": {"notes": ["It isn't an altermagnet, since a translation takes one spin's atoms to the other's, which makes the two spins' bands the same at every k-point. None of the orders that were searched is one.", "The remaining notes are on the crystal's structure and ground state.", "The crystal's relaxation began in space group P-3m1 with 10 atoms in the primitive cell, and didn't keep that symmetry.", "The magnetic order is undecided, since the lowest states are too close to rank with confidence.", "The gap depends on the order: in r²SCAN+U+rVV10 and on the same k-points, another state, with a net moment of 1.0 μB per formula unit, has a gap that is 0.21 eV narrower."]}}